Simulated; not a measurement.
{"formula": "Ce6MnSi2S14", "space_group": "P3", "property": "magnetic ordering temperature, exchange couplings and magnons", "method": {"name": "r²SCAN linear response, with a classical Monte Carlo", "program": "The DFT code and UppASD 6.0.2", "known_error": "On insulators it came within a fifth of the measured ordering temperature for 10 of 16 in our first test, but within a quarter for only 3 of 11 in a second, where it gave 0.5 to 5 times the measured one."}, "notes": ["These values belong to the calculated collinear order, which may well not be the real one, and another order would have others.", "The spins are turned slightly, with all the electrons free to relax, and the energy is mapped on E = −Σ J e·e over pairs of unit vectors, so a positive J favours parallel spins.", "The response is on a k-mesh of 72 points, with 242 empty bands and a smearing of 0.05 eV.", "The Curie–Weiss temperature is much rougher than an ordering temperature, and can have the wrong sign where couplings compete.", "For Cr, Mn, Fe and Ni, r²SCAN's couplings are about 1.1 to 1.7 times too strong (judging by Alaei et al., arXiv:2504.15764). Classical spins order too low, which partly hides that in the temperature.", "An element's sites are numbered as they come in the structure.", "The remaining notes are on the crystal's structure and ground state.", "r²SCAN leaves the 4f electron of trivalent Ce at the Fermi level, which can make an insulator a metal. A partly filled 4f shell has several states in r²SCAN, and a calculation can end in one that is up to 0.1 eV per atom above the lowest.", "r²SCAN can choose the wrong magnetic order, or give one to a crystal that really has none."], "caution": "Some of these results are doubtful; see the notes after them.", "values": {"curie_temperature_K": null}, "structure": {"cell": {"a": 10.266, "c": 5.756}, "sites": [["Ce", "3d", 0.1245, 0.3573, 0], ["Ce", "3d", 0.3569, 0.2316, 0.4941], ["Mn", "1a", 0, 0, 0.7617], ["Si", "1b", "1/3", "2/3", 0.4151], ["Si", "1c", "2/3", "1/3", 0.9073], ["S", "1b", "1/3", "2/3", 0.7793], ["S", "1c", "2/3", "1/3", 0.2721], ["S", "3d", 0.0853, 0.2436, 0.5243], ["S", "3d", 0.1142, 0.5901, 0.2747], ["S", "3d", 0.2435, 0.1605, 1.0028], ["S", "3d", 0.5249, 0.1138, 0.7685]], "relaxed_in": "r²SCAN", "starting_structure": "a guess, made by putting other elements into another crystal's structure, and relaxing or resizing it with learned potentials"}, "ground_state": {"method": "r²SCAN", "program": "dft", "energy_above_hull_meV_per_atom": 0, "magnetic_order": "ferromagnetic", "kind_of_order_is_decided_in_this_method": false}, "notes_on_the_results": {"notes": ["Because of the f moments of Ce, none of the figures below is given as a value.", "In this calculation it is an insulator. Its spins are Ce1 1.01, Ce2 1.02 and Mn 4.89 μB, with what they induce around them. Spin–orbit coupling is left out, and the functional describes the f moments of Ce badly, so what follows may be far from the truth.", "The chief couplings in meV, each with the first atom's number of such neighbours: Ce1–Mn −0.02 (1 at 3.50 Å), +0.89 (1 at 5.44 Å); Ce2–Mn +0.51 (1 at 3.57 Å), +1.72 (1 at 5.30 Å); Ce1–Ce2 +0.18 (2 at 4.30 Å), +0.13 (2 at 4.34 Å), +0.18 (1 at 5.55 Å); Mn–Mn −0.57 (2 at 5.76 Å). They are chosen by strength, number and nearness, and the strongest left out is Ce1–Ce2 +0.16 (1 at 5.58 Å).", "All of one atom's couplings add up to: Ce1 +2.08, Ce2 +3.35, Mn +9.05 meV. The model fades them out between 7 and 14 Å, and each sum is of the faded ones, though the chief couplings are given whole.", "In the model this order is stable against every small turn, so no spiral, canting or other order lies lower.", "In a classical Monte Carlo (UppASD) it orders at 10 K, against 17 K in mean field. The Curie–Weiss temperature is +10 K for these classical spins.", "Magnons, by UppASD's linear spin-wave theory without anisotropy: their band is 9.4 meV wide, and the stiffness D of ħω = Dq² is 17 meV Å², the geometric mean of three principal values that run from 14 to 23. That is an exchange stiffness A of 0.14 pJ/m.", "In our tests this response put near neighbours' couplings up to about 4 meV too far in favour of the order that it started from. With couplings as weak as these, that can decide whether the order is stable, and raise its temperature and its magnons' energies and speeds.", "With the same couplings, quantum spins that all had one S would have mean-field and Curie–Weiss temperatures (S + 1)/S times as large as these classical ones. But the model's moments differ in size, and if the real spins do too, no such factor holds.", "The remaining notes are on the crystal's structure and ground state.", "The magnetic order is undecided, since the lowest states are too close to rank with confidence.", "The magnetic order is in doubt, since the runs that ranked the orders may have filled the orbitals differently.", "Beside the open 4f shell of trivalent Ce, the gap in r²SCAN usually opens at the 4f levels, and one of this size was typically a third of HSE06's in our tests."]}, "run_times": {"this_property": ["r²SCAN single point (23 atoms, 36 k-points, spin-polarised, light settings): 7.0 min on 16 vCPUs (Intel Xeon).", "r²SCAN single point with exchange couplings (23 atoms, 72 k-points, spin-polarised): 25 min on 32 vCPUs (Intel Xeon).", "UppASD, classical Heisenberg Monte Carlo temperature scan with the model's ground state and spin waves (7 spins and 536 couplings per cell, supercells of some thousands of spins): 25 s on 16 vCPUs (Intel Xeon).", "Together these used 15 vCPU-hours."]}}